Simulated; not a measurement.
{"formula": "Zr6C5", "space_group": "P3_112", "property": "electric field gradients and quadrupole couplings", "method": {"name": "r²SCAN", "program": "dft", "known_error": "In our tests on 74 crystals, 83 quadrupole couplings of various elements lay typically 10% from the measured ones, and within 25% four times in five, though small ones can be far off."}, "notes": ["The gradients are for atoms at rest. Vzz is the tensor's principal value of largest size. A coupling is the size of eQVzz/h, for the isotope's tabulated quadrupole moment Q (Stone, IAEA, INDC(NDS)-0833, 2021). A site's number counts its element's sites in the structure's order."], "structure": {"cell": {"a": 5.78, "c": 16.357}, "sites": [["Zr", "6c", 0.0944, 0.2217, 0.4154], ["Zr", "6c", 0.1269, 0.5567, 0.2514], ["Zr", "6c", 0.4293, 0.2076, 0.2542], ["C", "3a", 0.1107, 0.8893, "1/3"], ["C", "3a", 0.4422, 0.5578, "1/3"], ["C", "3a", 0.7792, 0.2208, "1/3"], ["C", "3b", 0.1116, 0.8884, "5/6"], ["C", "3b", 0.445, 0.555, "5/6"]], "relaxed_in": "r²SCAN", "starting_structure": "a calculated one from the Open Quantum Materials Database"}, "values": {"sites": {"Zr1": {"Vzz_1e21_V_per_m2": 7.72, "asymmetry": 0.08, "Vzz_axis": "towards a neighbouring C", "isotope": "91Zr", "quadrupole_coupling_size_MHz": 32.9, "highest_NQR_line_MHz": 9.84}, "Zr2": {"Vzz_1e21_V_per_m2": 7.88, "asymmetry": 0.05, "Vzz_axis": "towards a neighbouring C", "isotope": "91Zr", "quadrupole_coupling_size_MHz": 33.5, "highest_NQR_line_MHz": 10.0}, "Zr3": {"Vzz_1e21_V_per_m2": 7.66, "asymmetry": 0.07, "Vzz_axis": "towards a neighbouring C", "isotope": "91Zr", "quadrupole_coupling_size_MHz": 32.6, "highest_NQR_line_MHz": 9.78}, "C1": {"Vzz_1e21_V_per_m2": -1.05, "asymmetry": 0.57}, "C2": {"Vzz_1e21_V_per_m2": 0.65, "asymmetry": 0.4}, "C3": {"Vzz_1e21_V_per_m2": 0.64, "asymmetry": 0.47}, "C4": {"Vzz_1e21_V_per_m2": -0.36, "asymmetry": 0.69}, "C5": {"Vzz_1e21_V_per_m2": -0.34, "asymmetry": 0.5}}}, "ground_state": {"method": "r²SCAN", "program": "dft", "energy_above_hull_meV_per_atom": 0, "magnetic_order": "none"}, "notes_on_the_results": {"notes": ["At C1, C2, C3, C4 and C5, a coarser mesh of k-points may change the gradient by up to a quarter, or by 0.04 × 10²¹ V/m² where it is small."]}, "run_times": {"this_property": ["r²SCAN single point with electric field gradients, 2 runs (33 atoms): 11 s (96 k-points) and 36 s (294 k-points) on 16 vCPUs (AMD EPYC)."]}}